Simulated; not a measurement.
{"formula": "Ba12CaAu6", "space_group": "Im-3", "property": "relaxed structure and formation energy", "method": {"name": "r²SCAN", "program": "dft", "known_error": "On alloys and other crystals with few anions or none in our tests, it missed measured formation enthalpies by 0.05 eV per atom and volumes by 1.5% on average. Its competing phases and elements may have used any of our builds. Put on one zero, their energies agreed within 0.13 meV per atom in nine of ten, but about one magnetic run in fifty ended in another state."}, "notes": ["A learned potential took the relaxation's first steps, and DFT finished it. No distortion of lower symmetry was looked for, except any that an order of spins or orbitals brings, so the crystal may be unstable against one.", "The values with spin–orbit coupling rest on a further run, with no atom moved and the spins started along c. All the others leave it out.", "The hull is built from a list of measured and predicted phases of these elements, in the same method. Most of those were relaxed by a learned potential and then loosely by DFT, which in a few left the potential's cell as it was.", "In our tests the cohesive energies of 22 transition metals missed by 0.4 eV per atom on average, and a compound carries its elements' errors in proportion.", "The states at the Fermi level are averaged over about 0.1 eV.", "The formation energy is relative to bcc Ba, fcc Ca and fcc Au.", "Our list of phases has no other structure of this formula, so none was compared.", "r²SCAN can give a metal moments that are too large, or that the real one lacks, and can choose the wrong order."], "caution": "Some of these results are doubtful; see the notes after them.", "values": {"formation_energy_eV_per_atom": -0.507, "energy_above_hull_meV_per_atom": 36, "cohesive_energy_eV_per_atom": 2.98, "band_gap_eV": 0.0, "states_at_fermi_level_per_eV_per_atom": 0.92, "unenhanced_sommerfeld_coefficient_mJ_per_K2_per_mol_of_atoms": 2.16, "density_g_per_cm3": 5.46, "volume_Å3_per_atom": 45.9, "magnetic_order": "ferromagnetic", "kind_of_order_is_decided_in_this_method": false, "net_moment_μB_per_formula_unit": 0.67, "formation_energy_with_spin_orbit_eV_per_atom": -0.507, "band_gap_with_spin_orbit_eV": 0.0, "dimensions_of_bonding": 3, "is_polar": false, "nearest_neighbours_Å": {"Au–Au": 2.96, "Ba–Au": 3.24, "Ba–Ca": 4.4}, "neighbours": {"Ba": "3 Au (1 at 3.24 and 2 at 3.39 Å), 6 Ba (1 at 4.27, 1 at 4.34 and 4 at 4.45 Å) and 1 Ca at 4.40 Å", "Ca": "12 Ba at 4.40 Å [icosahedron]", "Au": "1 Au at 2.96 Å and 6 Ba (2 at 3.24 and 4 at 3.39 Å)"}, "lowest_mixture_of_other_formulas": [{"formula": "Ba2Au", "space_group": "Fd-3m", "share_of_atoms": 0.632, "formation_energy_eV_per_atom": -0.562, "structure_is_from": "Alexandria"}, {"formula": "Ba3Au", "space_group": "P6_322", "share_of_atoms": 0.281, "formation_energy_eV_per_atom": -0.436, "structure_is_from": "our own calculations"}, {"formula": "Ca3Au2", "space_group": "R-3", "share_of_atoms": 0.088, "formation_energy_eV_per_atom": -0.747, "structure_is_by_analogy": true}], "energy_above_that_mixture_meV_per_atom": 36}, "structure": {"cell": {"a": 12.037}, "sites": [["Ba", "24g", 0, 0.1773, 0.3195], ["Ca", "2a", 0, 0, 0], ["Au", "12e", 0.1229, 0, 0.5]], "relaxed_in": "r²SCAN", "before_relaxation": {"source": "a calculated one from the Alexandria database", "space_group": "Im-3", "cell": {"a": 12.049}, "sites": [["Ba", "24g", 0, 0.1783, 0.3154], ["Ca", "2a", 0, 0, 0], ["Au", "12e", 0.1229, 0, 0.5]]}}, "notes_on_the_results": {"notes": ["The magnetic order is undecided, since no order with opposed spins was tried.", "Its states at the Fermi level have no value with spin–orbit coupling, since the ground state and the further runs with it and without it don't all have the same net moment, which may or may not be the coupling's doing."]}, "run_times": {"relaxation_and_ground_state": ["The learned potential PET-MAD, first guess at the structure, which DFT may not use (19 atoms): 12 s on 4 vCPUs (Intel Xeon).", "r²SCAN single point, 4 runs (19 atoms): from 21 s (32 k-points, light settings) to 2.0 min (3×3×3 k-mesh, spin-polarised) on 4 vCPUs (Intel Xeon), summing to 4.6 min.", "r²SCAN relaxation, 4 runs (19 atoms): from 29 s (5×5×5 k-mesh, 3 steps) to 1.7 min (4×4×4 k-mesh, spin-polarised, 5 steps) on 16 vCPUs (Intel Xeon), summing to 5.0 min.", "r²SCAN single point with band energies (19 atoms, 5×5×5 k-mesh, bands at 23 k-points, spin-polarised): 1.9 min on 16 vCPUs (Intel Xeon).", "r²SCAN single point with density of states (19 atoms, 3×3×3 k-mesh, 6×6×6 k-mesh for the density of states, spin-polarised): 48 s on 16 vCPUs (Intel Xeon).", "r²SCAN+SOC single point with density of states (19 atoms, 3×3×3 k-mesh, 6×6×6 k-mesh for the density of states): 4.9 min on 16 vCPUs (Intel Xeon).", "Together these used 3.7 vCPU-hours."]}}